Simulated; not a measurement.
{"film": "Ni", "face": "Ni(111)", "precursor": "NiCl2", "co_reactants": ["Al(CH3)3"], "about": "A calculated cycle of thermal atomic layer deposition (ALD), in growth on one face of the film itself, so it says nothing of nucleation on another material. Its values are calculated, and use a measurement only where they say so. The precursor and the process may never have been tried, and volatility wasn't calculated. * marks an adsorbed species, (g) a gas and (s) a solid. Formulas show which atoms are joined, and no multiple bonds.", "caveat": "In rev-vdW-DF2's tests of this slab with Cl, CO and an adatom, a finer k-mesh than the energies' moved an energy of adsorption by up to 0.01 eV (0.8%), a wider cell (where the site was the same) by 0.007 eV (0.4%), and more held layers by 0.01 eV (0.6%), where the percentages are of those energies' mean size. r²SCAN+rVV10 makes the clean slab a stronger magnet than rev-vdW-DF2 does (0.81 μB an atom against 0.65), and can stand apart on it: counted from CH₄ and H₂, it puts a C atom 0.48 eV higher, against at most 0.13 on the pure metals without spin.", "series": ["Thermal ALD on Ni(111) with Al(CH3)3, in which the metal's precursor changes", "Thermal ALD on Ni(111) from NiCl2, in which the co-reactant changes", "Thermal ALD from NiCl2 and Al(CH3)3, in which the film or its face changes"], "conditions": "NiCl2 at 10 Pa for 2 s, then Al(CH3)3 at 100 Pa for 10 s, each followed by 5 s in vacuum. Single NiCl2 units are in equilibrium with larger molecules, which are taken to land as such units with no barrier. Single Al(CH3)3 units are in equilibrium with larger molecules, which are taken to land as such units with no barrier.", "method": {"slab": "The slab was cut from the crystal at rev-vdW-DF2's lattice (a = 3.497 Å), and is 6.1 Å thick, with its lowest 50% of atoms held. It's a magnet in rev-vdW-DF2, with up to 0.7 μB on an atom, and the learned potentials that proposed its structures take no spin.", "dft": "Plane-wave PAW DFT in our DFT code. Each adsorbed fragment and each step was calculated alone on a slab about 11 to 14 Å wide. Learned potentials proposed poses and paths, and rev-vdW-DF2 gave the structures and the adsorbates' harmonic vibrations. r²SCAN+rVV10, optB88-vdW and RPBE are single points on those. optB88-vdW is close kin to rev-vdW-DF2, so their agreement shows little. RPBE has no dispersion, and can leave a molecule unbound on those structures, which acts as a false barrier to its landing, so its kinetics means little for bulky precursors.", "network": "The steps were listed by rule: the loss of each ligand, the scissions of small fragments, chosen transfers of H and of ligands, and the ways to volatile products. A step outside that list may be faster. A metal complex or silane that any of our cycles doses is taken only in the pose in which it lands, even where a step makes it on the face. Some have a form that is lower by 0.2 to about 2 eV, so such a step can be far too slow. No step here joins C* to C2*, which can matter. The co-reactant by itself runs on all this cycle's steps, which depend on the precursor's ligands, so its own deposit, and whether growth counts as self-limited, can differ greatly between cycles on one face.", "rates": "Harmonic transition-state theory, on the adsorbates' own modes less a saddle's lowest, with those under 50 cm⁻¹ raised to that, and ideal gases with their full entropy. There's no tunnelling, and equivalent paths count once. Diffusion and a molecule's landing in its adsorbed state are assumed to have no barrier. An atom joins or leaves a solid, with no barrier, as a bare adatom. On a flat face a lone one usually lies well above the solid, so the last ligand may leave more easily at a real step or island. A metal atom can also do so with one of the face's O, as at a kink, and in a further run with one halogen. Either can give etching, which may or may not be real. Where DFT's layers of a compound film's own elements, or of Al or Zn, gather into islands, atoms also pass straight between those and the solids, which can speed etching as well as growth, though a step's values are a lone adatom's. Other atoms first have to leave theirs.", "simulation": "Our own mean-field rate equations, with 15 sites a nm² and nothing fitted to measurements, ran from the clean face for up to 100 cycles. Residues can go on building up for thousands, so even a growth that isn't marked as still changing may later fall, or stop. By-products never return, one with a metal, Si or B but no C or H leaves no faster than its vapour pressure in that functional allows (where it isn't also a reactant, and the calculated solids and 100 Pa of O2 can make it up; RPBE's is often many powers of ten above the others', and can give false etching), and the face keeps its structure. In a cycle, residues stay on top and block the face, and a solid that their chemical potentials favour is only noted. The precursor was also run by itself, on the steps that all its cycles on this face share, and once more with its metal's carbides, nitrides, oxides and phosphides free to grow and one atomic layer of the film within reach. Any carbon of its own can also become graphite, with no barrier, in a third such run, and in no other. In those three its own O, and its N except on a nitride, are crowded as its other fragments are. No other solid has a surface of its own, so the model can miss the growth of an oxide that ends a real window. The cycles ended sooner only where they repeated exactly, or were very slow to integrate. Any others are marked as still changing if their deposit varied by over 5% plus 0.005 atoms a nm² in the last 30, unless they swing. A swing's mean can depend on the time steps. Bare foreign adatoms that are under 1e-20 a site name no solid, unless the face also holds islands of them, or bare carbon chains.", "crowding": "A fragment's binding weakens as in DFT's layers of it, or of one with the same two or more atoms other than H, and steeply beyond the densest, which a small cell can make too sharp for a large ligand. Any other, and NH3, is raised by the layer's spreading pressure times its van der Waals footprint, and if it's volatile by at most its binding. Any attraction in DFT's layers is left out, unless single atoms gather into islands. A gas with a calculated vapour pressure counts as volatile above 1e-4 Pa, a sharp switch that can itself start or stop the growth. Only this cycle's own layers lend their curves, so another cycle on this face may crowd the same fragment differently. A molecule that may lie on top of the layer takes almost no room, so one that evaporates slowly can pile up past a layer. A metal complex's saddle is raised as its reactants are, and any other by the mean of its two sides. There are no hydrogen bonds between unlike species, so NH3 and H2O are hindered too much. In 5678 of our rev-vdW-DF2 calculations of a fragment or a saddle in a layer of another, made after this rule was chosen, the mean rise was 0.52 eV, and 0.80 eV by this rule, whose mean error was 0.50 eV (77% of the rises' mean size). 40% of those layers were of O, CO, Cl or F, and 75% on pure metals. A full layer can jam, since a step's products need their whole size in it, which can give a false lack of growth. Growth can be very sensitive to those sizes: making one residue 7% smaller cut one cycle's a hundredfold, and giving fragments that differ only in H their own sizes, in place of one, moved some onsets by over 200 K, in several functionals alike. The model also assumes that H crowds only H, that bare metal atoms crowd only each other, that a co-reactant's own O, N, halogen, Si, B, Al or Zn species crowd only each other (but for O beside a halide or oxide precursor), and that all the rest crowd each other. In DFT's layers those groups do crowd each other. The assumption stands in for a real layer's defects and for reactions on top of it, so the groups' amounts can add up to more than a real face holds. One further run has a single group."}, "checks_against_measurements": ["This model missed our pass mark against published processes (70% of each outcome right, and temperatures within 50 K, better than guessing their median and 75% in order). So did an earlier version, whose cases guided its changes. It ran at its own doses, on flat faces, and is fitted to no case, but wasn't built blind to any. Growth counted, self-limited or not, at any temperature that the paper tried, unless one foreign solid stayed favoured. The figures are rev-vdW-DF2's. Its new cases are too few for a pass. Of 6 processes that grew the metal, it grew it in 3, but all of those are just old cases with one more dose. In 6 that grew an oxide or a nitride, it grew no metal, but nothing else either. For 7 precursors, its temperatures of decomposition were a mean 219 K from the published ones (42% of the absolute temperature; +162 K with its sign), or 120 K (23%; +40 K) if their carbon can become graphite, against 85 K for guessing their median. Many of the published ones are only upper bounds, and one is disputed. On the old cases, which are no test of the changes, it grew the metal in 19 of the 24 that did (RPBE in 4, and rev-vdW-DF2 in 2 if every adsorbate crowds every other), and wrongly in 3 of the 11 that didn't. It was off by 78 K (16%; +58 K) in 18 lowest reported temperatures of growth, against 47 K for guessing, and by 267 K (50%; +255 K) in 8 of decomposition, or 126 K (24%; +37 K) with graphite, against 86 K. Temperatures outside 50 to 650 °C count as those ends, and without graphite 9 of the 15 precursors didn't decompose below 650 °C. Most of the processes that grew the metal burn the ligands of Ru, Rh or Ir, and none confirms the model's growth from a chloride, or of a silicide or an aluminide.", "The model also missed our pass mark on published processes for Co, Cu, Ni, Pt, W and four nitrides, with no silicide or aluminide among them. They were listed beforehand, but the model was then changed after runs on closely related cycles, and a few weren't calculated. In rev-vdW-DF2 it grew the metal in 13 of 15 that did (7 if every adsorbate crowds every other, and 4 in RPBE), though two of those were only a Cu precursor's own decomposition. The count stayed at 13 until more of nitrogen's steps were added, which made it 14, but that came after these results had been seen, so the gain is no test. It grew the metal in just 2 of 12 more that had been set aside as poorer tests. It grew a conducting nitride in 2 of 10 that did, and only from 450 °C. Of 28 that gave an oxide, another nitride or nothing, it wrongly grew the conductor in 11 (4 with that crowding), and nothing in 14. With O₂ or O₃ as the only co-reactant, all 12 processes of Co, Cu, Ni and W really gave oxides, but it gave the metal in 7. It was off by a mean 122 K (23% of the absolute temperature; +89 K with its sign) in 11 lowest reported temperatures of growth, most of all on the nitrides, against 79 K for guessing their median. In 11 temperatures of decomposition, many only bounds and none on Cu or Ni, it was off by 264 K (51%; +264 K), or 135 K (26%; +84 K) with graphite, against 66 K. Those figures count as 650 °C the 2 that didn't grow below that, and the 7 that didn't decompose (1 with graphite).", "Against the tabulated enthalpies of 26 whole reactions of 12 precursors (halides, carbonyls and RuO₄), for each molecule of precursor, the mean absolute error was 1.57 eV (47% of the mean size) in rev-vdW-DF2, 1.59 (47%) in r²SCAN+rVV10, 1.94 (57%) in optB88-vdW and 1.76 (52%) in RPBE. Every one was too far uphill in every method, so the methods' spread doesn't show this error. VASP repeated three of them in all but RPBE, and was a further 0.05 to 0.36 eV uphill (2% to 13% of the error). In rev-vdW-DF2, 93 differences between them of over 0.3 eV (5.1 on average) were 15% off, and 95% had the right sign. So rev-vdW-DF2 missed our pass mark (0.5 eV and 15%). For 3 that burn two precursors' ligands, the mean absolute error was 5.53 eV (8.9% of the mean size) in rev-vdW-DF2, 4.46 (7.1%) in r²SCAN+rVV10, 5.67 (9.1%) in optB88-vdW and 4.88 (7.8%) in RPBE. So rev-vdW-DF2 missed our pass mark (the same).", "Against 15 barriers of small molecules on Ru, Rh, Ir and NiAl, derived from measurements (three are those of functionals that match molecular beams, one of them RPBE), the mean absolute error was 0.41 eV (46% of the mean size) in rev-vdW-DF2, 0.50 (55%) in r²SCAN+rVV10, 0.35 (39%) in optB88-vdW and 0.16 (18%) in RPBE. On average rev-vdW-DF2 put the 7 from the gas 0.56 eV (77%) too low, the 5 splittings on the surface 0.29 eV (31%) too low and the 3 recombinations 0.28 eV (22%) too high. In rev-vdW-DF2, 29 differences between them of over 0.2 eV (0.87 on average) were 58% off, and 86% had the right sign. So rev-vdW-DF2 missed our pass mark (0.2 eV and 25%, with differences under 50% off and 85% right in sign). RPBE met it. Trends between faces are barely tested. No measured case had a halogen, a precursor or a large ligand, or was on Mo or a silicide.", "Against 9 binding energies of H, O and small molecules on Ru, Rh and Ir, derived from measurements, the mean absolute error was 0.33 eV (29% of the mean size) in rev-vdW-DF2, 0.49 (43%) in r²SCAN+rVV10, 0.33 (29%) in optB88-vdW and 0.29 (25%) in RPBE. In rev-vdW-DF2, all of them were too strong. RPBE's error is mostly that of NH₃ and two alkanes, which it binds too weakly or not at all. In rev-vdW-DF2, 7 differences between them of over 0.2 eV (0.61 on average) were 25% off, and 100% had the right sign. So rev-vdW-DF2 missed our pass mark (0.2 eV and 25%, with differences under 50% off and 85% right in sign). Trends between faces are barely tested. No measured case had a halogen, a precursor or a large ligand, or was on Mo or a compound."], "this_network": {"fragments": 36, "steps": {"with a saddle": 46, "with no saddle on their lowest proposed path": 2, "with an estimated top": 6, "dropped, since a fragment of theirs falls apart by itself": 1, "left out for want of a value": 1}, "layers": 10, "left_out": ["AlCl* + H* → Al* + HCl*"]}, "how_steps_are_given": "Each functional's list is the reaction energy and the barrier (electronic, in eV), and log10 of the rate constant per second at 200, 300 and 400 °C. All are for the bare face, and count from reactants that lie apart, so crowding changes them. A rate is the constant times each reactant's coverage, and a landing's is for one site at its dose's pressure. The bonds and the prefactor are rev-vdW-DF2's, and the prefactor goes with the electronic barrier at 300 °C. The lists of fastest steps rank only scissions, chosen transfers and desorption, and not additions or most other reverse steps, which may be faster.", "cycle": {"simulation": "rev-vdW-DF2's at 175 °C", "outcome": "self-limited growth", "its last cycle's balance for each Ni atom, to two figures, without traces but with side reactions, which an endless supply of gas can make huge": "1.2 Al(CH3)3(g) + 0.46 [NiCl2]2(g) + 0.079 NiCl2(g) → Ni(s) + 0.5 Al(CH3)2Cl(g) + 0.56 Al(CH3)Cl2(g) + 0.13 AlCl3(g) + 0.79 C2H2(g) + 1.4 H2(g) + 0.41 CH4(g)", "doubt": "For its gases to leave at 175 °C, the model's crowding has to weaken their binding: C2H2's by at least 1.2 eV. On a real face they may stay, or react in another way.", "route": "One closed route along that cycle's net flows, for one unit of Ni. Others run beside it, so its net reaction needn't be the balance.", "net": {"reaction": "Al(CH3)3(g) + 1/2 [NiCl2]2(g) → Ni(s) + Al(CH3)Cl2(g) + C2H2(g) + 2 H2(g)", "electronic energy, and free energy at 200, 300 and 400 °C with each gas at 1 bar, in eV": {"rev-vdW-DF2": [0.07, -1.55, -1.8, -2.07], "r²SCAN+rVV10": [0.66, -0.95, -1.21, -1.48], "optB88-vdW": [0.08, -1.54, -1.8, -2.06], "RPBE": [0.38, -1.24, -1.5, -1.76]}, "agreement": "The functionals agree on the sign at 300 °C, where they differ by up to 0.59 eV, or 37% of its mean size.", "by_other_methods": {"about": "Enthalpy at 298 K, partly from measurement. The gases and the solid's free atoms are in each method, in Gaussians, with rev-vdW-DF2's vibrations. The atoms condense by their elements' measured enthalpies of sublimation (CRC Handbook, 2000), and a compound forms from its elements in rev-vdW-DF2. It has no spin–orbit coupling, whose lowering of a heavy atom would put deposition further downhill. No rate or simulation uses it. Against the tabulated enthalpies of 12 reductions of gaseous halides and oxides by H₂, the mean absolute error was 0.46 eV (20% of the mean size) in ωB97M-V, 0.55 (23%) in ωB97M(2) and 0.35 (15%) in CCSD(T). So ωB97M-V missed our pass mark (0.5 eV and 15%). On the 26 reactions by which the slabs' methods were checked, the mean absolute error was 0.72 eV (21% of the mean size) in ωB97M-V, 0.85 (25%) in ωB97M(2) and 0.32 (9.4%) in CCSD(T). On the 3 that burn ligands, the mean absolute error was 1.68 eV (2.7% of the mean size) in ωB97M-V, 1.68 (2.7%) in ωB97M(2) and 0.32 (2.1%) in CCSD(T) (on the 1 that gave a value). No scored case had Rh or Ir. The double hybrid ωB97M(2) can break down on Ni and Co complexes: it gives 4.0 eV for Ni(CO)4 → Ni + 4 CO, over twice CCSD(T)'s 1.9. No scored case had Co.", "enthalpy_at_25_°C_eV": {"ωB97M-V": 0.13, "ωB97M(2)": 0.29}}}, "doses": [{"dose": "NiCl2", "sum": "1/2 [NiCl2]2(g) + Al(CH3)* → Ni(s) + Al(CH3)Cl2(g)", "steps": [{"step": "[NiCl2]2(g) → 2 NiCl2*", "times": "1/2", "rev-vdW-DF2": [-5.27, 0.0, 3.5, 2.4, 1.1], "r²SCAN+rVV10": [0.0], "optB88-vdW": [-5.24, 0.0, 3.4, 2.2, 0.9], "RPBE": [-3.0, 0.0, 0.0, -1.1, -2.0]}, {"step": "NiCl2* → NiCl* + Cl*", "rev-vdW-DF2": [0.14, 0.32, 9.3, 9.8, 10.3], "r²SCAN+rVV10": [0.07, 0.27, 9.8, 10.3, 10.6], "optB88-vdW": [0.14, 0.32, 9.3, 9.9, 10.3], "RPBE": [0.12, 0.31, 9.4, 10.0, 10.4], "bonds_at_the_saddle": "Ni–Cl 2.81 Å", "log10_prefactor": 12.7}, {"step": "NiCl* → Ni* + Cl*", "rev-vdW-DF2": [0.01, 0.23, 9.9, 10.4, 10.7], "r²SCAN+rVV10": [-0.02, 0.14, 10.9, 11.2, 11.4], "optB88-vdW": [0.05, 0.28, 9.5, 10.0, 10.4], "RPBE": [0.12, 0.37, 8.5, 9.1, 9.6], "bonds_at_the_saddle": "Ni–Cl 2.77 Å", "log10_prefactor": 12.4}, {"step": "Al(CH3)* + Cl* → Al(CH3)Cl*", "rev-vdW-DF2": [0.22, 0.29, 9.5, 10.1, 10.4], "r²SCAN+rVV10": [0.28, 0.33, 9.1, 9.7, 10.1], "optB88-vdW": [0.15, 0.24, 10.0, 10.5, 10.8], "RPBE": [0.08, 0.2, 10.5, 10.9, 11.1], "bonds_at_the_saddle": "Al–Cl 2.37 Å", "log10_prefactor": 12.6}, {"step": "Al(CH3)Cl* + Cl* → Al(CH3)Cl2*", "rev-vdW-DF2": [0.17, 0.2, 10.5, 10.9, 11.2], "r²SCAN+rVV10": [0.16, 0.23, 10.2, 10.6, 10.9], "optB88-vdW": [0.16, 0.18, 10.7, 11.1, 11.3], "RPBE": [0.2, 0.22, 10.3, 10.7, 11.0], "bonds_at_the_saddle": "Al–Cl 3.41 Å", "log10_prefactor": 12.6}, {"step": "Al(CH3)Cl2* → Al(CH3)Cl2(g)", "rev-vdW-DF2": [1.8, 1.8, -1.7, 1.5, 3.7], "r²SCAN+rVV10": [2.18, 2.18, -5.7, -1.9, 0.8], "optB88-vdW": [1.77, 1.77, -1.3, 1.8, 3.9], "RPBE": [0.52, 0.52, 12.0, 12.8, 13.1], "log10_prefactor": 17.3}, {"step": "Ni* → Ni(s)", "reaction_energy_eV": {"rev-vdW-DF2": -1.17, "r²SCAN+rVV10": -1.26, "optB88-vdW": -1.11, "RPBE": -1.05}}]}, {"dose": "Al(CH3)3", "sum": "Al(CH3)3(g) → Al(CH3)* + C2H2(g) + 2 H2(g)", "steps": [{"step": "Al(CH3)3(g) → Al(CH3)3*", "rev-vdW-DF2": [-1.5, 0.0, 5.0, 4.9, 4.9], "r²SCAN+rVV10": [-1.72, 0.0, 5.0, 4.9, 4.9], "optB88-vdW": [-1.45, 0.0, 5.0, 4.9, 4.9], "RPBE": [-0.16, 0.0, 1.3, 1.2]}, {"step": "Al(CH3)3* → Al(CH3)2* + CH3*", "note": "Its lowest proposed path had no saddle. Any further barrier is the height of a pose on that path over the lowest one.", "rev-vdW-DF2": [-0.44, 0.0, 12.9, 12.8, 12.6], "r²SCAN+rVV10": [-0.38, 0.0, 12.9, 12.8, 12.6], "optB88-vdW": [-0.37, 0.0, 12.5, 12.4, 12.4], "RPBE": [-0.39, 0.0, 12.3, 12.2, 12.2], "log10_prefactor": 12.8}, {"step": "Al(CH3)2* → Al(CH3)* + CH3*", "rev-vdW-DF2": [-0.48, 0.02, 12.2, 12.3, 12.3], "r²SCAN+rVV10": [-0.5, 0.02, 12.2, 12.2, 12.2], "optB88-vdW": [-0.39, 0.03, 12.1, 12.2, 12.2], "RPBE": [-0.34, 0.05, 11.9, 12.0, 12.1], "bonds_at_the_saddle": "Al–C 2.42 Å", "log10_prefactor": 12.4}, {"step": "CH3* → CH2* + H*", "times": "2", "rev-vdW-DF2": [0.02, 0.65, 7.6, 8.6, 9.3], "r²SCAN+rVV10": [0.12, 0.74, 6.5, 7.7, 8.6], "optB88-vdW": [0.07, 0.69, 7.1, 8.2, 9.0], "RPBE": [0.12, 0.73, 6.7, 7.9, 8.7], "bonds_at_the_saddle": "C–H 1.74 Å", "log10_prefactor": 14.3}, {"step": "CH2* → CH* + H*", "times": "2", "rev-vdW-DF2": [-0.38, 0.29, 10.8, 11.2, 11.5], "r²SCAN+rVV10": [-0.29, 0.35, 10.0, 10.6, 11.0], "optB88-vdW": [-0.36, 0.31, 10.5, 10.9, 11.3], "RPBE": [-0.33, 0.32, 10.4, 10.9, 11.3], "bonds_at_the_saddle": "C–H 1.67 Å", "log10_prefactor": 13.7}, {"step": "2 CH* → C2H2*", "rev-vdW-DF2": [-0.32, 0.75, 5.0, 6.5, 7.4], "r²SCAN+rVV10": [-0.52, 0.66, 6.0, 7.3, 8.1], "optB88-vdW": [-0.28, 0.78, 4.6, 6.1, 7.2], "RPBE": [-0.31, 0.78, 4.7, 6.2, 7.2], "bonds_at_the_saddle": "C–C 1.90 Å", "log10_prefactor": 13.0}, {"step": "C2H2* → C2H2(g)", "rev-vdW-DF2": [2.83, 2.83, -12.8, -7.6, -4.0], "r²SCAN+rVV10": [2.99, 2.99, -14.6, -9.1, -5.3], "optB88-vdW": [2.65, 2.65, -10.9, -6.1], "RPBE": [1.99, 1.99, -3.9, -0.3, 2.2], "log10_prefactor": 17.2}, {"step": "2 H* → H2*, with no saddle by assumption", "times": "2", "note": "Many starts of H2* fell apart as they relaxed on the learned potential PET-MAD, so the simulation lets it split and rejoin with no saddle, beside any path that has one. DFT didn't test that.", "reaction_energy_eV": {"rev-vdW-DF2": 0.82, "r²SCAN+rVV10": 0.85, "optB88-vdW": 0.79, "RPBE": 0.76}}, {"step": "H2* → H2(g)", "times": "2", "rev-vdW-DF2": [0.26, 0.26, 11.8, 12.2, 12.4], "r²SCAN+rVV10": [0.35, 0.35, 10.9, 11.4, 11.7], "optB88-vdW": [0.2, 0.2, 12.5, 12.7, 12.9], "RPBE": [0.0, 0.0, 13.0, 13.1, 13.1], "log10_prefactor": 14.4}]}]}, "competing_reactions": {"fastest_steps_of_each_reactant_and_ligand": {"NiCl2*": [{"step": "NiCl2* + Al* → AlCl* + NiCl*", "note": "Its top is the highest of several saddles.", "rev-vdW-DF2": [-0.39, 0.0, 13.0, 13.1, 13.1], "r²SCAN+rVV10": [-0.39, 0.0, 13.0, 13.1, 13.1], "optB88-vdW": [-0.45, 0.0, 13.0, 13.1, 13.1], "RPBE": [-0.89, 0.0, 13.0, 13.1, 13.1], "bonds_at_the_saddle": "Ni–Cl 2.19 Å, Cl–Al 2.44 Å", "log10_prefactor": 13.1}, {"step": "NiCl2* → NiCl* + Cl*", "values": "as above"}, {"step": "Al(CH3)2* + NiCl2* → Al(CH3)2Cl* + NiCl*", "note": "Its top isn't a converged saddle, but is held where a learned potential's was.", "rev-vdW-DF2": [0.35, 0.39, 8.2, 8.9, 9.4], "r²SCAN+rVV10": [0.24, 0.29, 9.2, 9.8, 10.1], "optB88-vdW": [0.33, 0.34, 8.7, 9.3, 9.8], "RPBE": [0.36, 0.51, 6.9, 7.8, 8.5], "log10_prefactor": 12.3}, {"step": "NiCl2* → NiCl2(g)", "rev-vdW-DF2": [3.18, 3.18, -16.5, -10.7, -6.7], "r²SCAN+rVV10": [3.24, 3.24, -17.1, -11.3, -7.2], "optB88-vdW": [3.14, 3.14, -16.1, -10.4, -6.4], "RPBE": [1.83, 1.83, -2.2, 1.1, 3.3], "log10_prefactor": 17.2}], "Al(CH3)3*": [{"step": "Al(CH3)3* → Al(CH3)* + 2 CH3*, with no saddle by assumption", "note": "Many starts of Al(CH3)3* fell apart as they relaxed on the learned potential PET-MAD, so the simulation lets it split and rejoin with no saddle, beside any path that has one. DFT didn't test that.", "reaction_energy_eV": {"rev-vdW-DF2": -0.92, "r²SCAN+rVV10": -0.88, "optB88-vdW": -0.76, "RPBE": -0.72}}, {"step": "Al(CH3)3* → Al(CH3)2* + CH3*", "values": "as above"}, {"step": "Al(CH3)3* + NiCl2* → Al(CH3)3Cl* + NiCl*", "note": "Its top isn't a converged saddle, but is held where a learned potential's was.", "rev-vdW-DF2": [0.23, 0.5, 6.5, 7.4, 8.0], "r²SCAN+rVV10": [0.12, 0.44, 7.1, 7.9, 8.5], "optB88-vdW": [0.27, 0.49, 6.7, 7.5, 8.1], "RPBE": [0.3, 0.68, 4.6, 5.8, 6.7], "log10_prefactor": 11.8}, {"step": "Al(CH3)3* → Al(CH3)3(g)", "rev-vdW-DF2": [1.5, 1.5, 2.3, 5.0, 6.8], "r²SCAN+rVV10": [1.72, 1.72, -0.1, 3.0, 5.1], "optB88-vdW": [1.45, 1.45, 2.8, 5.4, 7.1], "RPBE": [0.16, 0.16, 13.0, 13.1, 13.1], "log10_prefactor": 18.1}], "CH3*": [{"step": "CH3* → CH2* + H*", "values": "as above"}, {"step": "CH3* → CH3(g)", "rev-vdW-DF2": [2.19, 2.19, -6.0, -2.0, 0.7], "r²SCAN+rVV10": [2.16, 2.16, -5.6, -1.8, 0.9], "optB88-vdW": [2.07, 2.07, -4.7, -1.0, 1.5], "RPBE": [1.49, 1.49, 4.0, 5.9], "log10_prefactor": 17.2}]}, "the_precursor_alone": {"about": "One dose and purge of the precursor on the clean face at 400 °C, in rev-vdW-DF2's simulation.", "gases_given_off_less_taken_up_per_nm2": {"NiCl2(g)": -6.2, "Cl2(g)": 2.3, "[NiCl2]2(g)": -0.019}, "left_on_each_nm2": {"Cl*": 7.7}, "doubt": "For its gases to leave at 400 °C, the model's crowding has to weaken their binding: Cl2's by at least 2.2 eV. On a real face they may stay, or react in another way.", "one_of_its_routes": "NiCl2(g) → Ni(s) + 2 Cl*", "steps": [{"step": "NiCl2(g) → NiCl2*", "rev-vdW-DF2": [-3.18, 0.0, 3.4, 3.8, 3.8], "r²SCAN+rVV10": [-3.24, 0.0, 3.2, 3.8, 3.8], "optB88-vdW": [-3.14, 0.0, 3.5, 3.8, 3.8], "RPBE": [-1.83, 0.0, 3.9, 3.8, 3.8]}, {"step": "NiCl2* → NiCl* + Cl*", "values": "as above"}, {"step": "NiCl* → Ni* + Cl*", "values": "as above"}, {"step": "Ni* → Ni(s)", "values": "as above"}]}, "by_thermodynamics": {"about": "Each reactant's most favourable overall reaction by itself or with the film, whatever its rate, among the calculated solids and this network's gases, by rev-vdW-DF2's free energy at 300 °C.", "NiCl2": {"reaction": "NiCl2(g) → NiCl2(s)", "electronic energy, and free energy at 200, 300 and 400 °C with each gas at 1 bar, in eV": {"rev-vdW-DF2": [-2.03, -1.04, -0.84, -0.64], "r²SCAN+rVV10": [-2.61, -1.61, -1.41, -1.22], "optB88-vdW": [-2.18, -1.18, -0.99, -0.79], "RPBE": [-0.91, 0.09, 0.29, 0.48]}, "agreement": "The functionals disagree on the sign at 300 °C, where they differ by up to 1.70 eV, or 193% of its mean size."}, "Al(CH3)3": {"reaction": "3 Ni(s) + Al(CH3)3(g) → Ni3Al(s) + 3/4 C(s) + 9/4 CH4(g)", "electronic energy, and free energy at 200, 300 and 400 °C with each gas at 1 bar, in eV": {"rev-vdW-DF2": [-3.02, -3.35, -3.42, -3.49], "r²SCAN+rVV10": [-2.99, -3.32, -3.39, -3.46], "optB88-vdW": [-2.85, -3.18, -3.26, -3.32], "RPBE": [-2.82, -3.14, -3.22, -3.28]}, "agreement": "The functionals agree on the sign at 300 °C, where they differ by up to 0.20 eV, or 6% of its mean size."}}, "decomposition_in_the_gas": {"method": "Single points in Gaussian bases in our DFT code, on PBE0-D3(BJ) structures, for the single steps that a search with the learned potential OrbMol-v2 found likeliest. Saddles have transition-state theory's rates, and bonds that break without one a ceiling, from rejoining at every collision. The rates are for 10 Pa of the vapour in 100 Pa of N2, and are forward ones alone, so less is lost where the products rejoin. Surfaces, chains and routes of several steps aren't counted, and can be far faster. Against 5 measured rates of silanes' and aluminium alkyls' eliminations at high pressure, the rates were off by a mean factor of 18.1 in ωB97M-V, 19.8 in PBE0-D3(BJ) and 86.0 in r²SCAN-D4. As free-energy barriers, in ωB97M-V, 8 differences between them of over 0.2 eV (0.68 on average) were 29% off, and 100% had the right sign. So ωB97M-V missed our pass mark (tenfold, with differences under 50% off and 85% right in sign). No transition metal's rate was checked, nor the slowing at low pressure. These rates aren't in the simulation.", "NiCl2": {"fastest_at_400_°C": "NiCl2 → NiCl + Cl", "doubts": ["These are the rates of the route through single NiCl2 alone, and neither the vapour's rate nor a ceiling on it: at 300 °C it's mostly oligomers, which may decompose far faster by themselves."], "log10 of the calculated channels' forward rate per second at 200, 300 and 400 °C": {"ωB97M-V": [-29.8, -21.9, -16.8], "PBE0-D3(BJ)": [-31.4, -23.2, -17.9], "r²SCAN-D4": [-35.1, -26.2, -20.6], "ωB97M(2)": [-28.6, -20.9, -16.0], "CCSD(T)": [-32.5, -24.1, -18.7]}, "notes_on_the_results": {"doubts": ["The splitting of Ni2Cl4 isn't counted as decomposition. In ωB97M-V, under 0.1% of the formula units in 10 Pa are single NiCl2 at 100 °C, and 96.7% at 400 °C. The total lacks their reactions with each other, and the oligomers' own channels."]}}, "Al(CH3)3": {"fastest_at_400_°C": "Al(CH3)3 → Al(CH3)2 + CH3", "log10 of a ceiling on the calculated channels' forward rate per second at 200, 300 and 400 °C": {"ωB97M-V": [-21.6, -14.8, -9.9], "PBE0-D3(BJ)": [-18.9, -12.6, -8.1], "r²SCAN-D4": [-17.6, -11.4, -7.1], "ωB97M(2)": [-21.1, -14.3, -9.6], "CCSD(T)": [-20.3, -13.7, -9.0]}}}}, "simulated_growth": {"about": "Simulated every 25 °C. Growth is the metal's atoms a nm² in the last cycle, and counts from 0.15. It's unlimited, as in chemical vapour deposition, if it's over 30 or if a dose of the precursor by itself still deposits over a quarter as much after 200 to 1,900 s of it, on the shared steps, which lack any traps or routes that this cycle's add. That deposit may then still be changing, by tenfold or more. What one reactant deposits otherwise is named at about that share, and etching is a net loss of the metal. Such rates assume an endless supply of gas. Self-limited growth needn't be saturated, since the cycle may clear the residues that stop a reactant by itself. A window is where growth is self-limited, the metal's share of the deposit is within 9 at.% of the film's, the precursor doesn't go on depositing with its residues, and no foreign solid is named. One is named only if it's favoured at the end of every dose (in unlimited growth, of the precursor's), among the elements and the incomplete set of compounds, nearly all binary, that were calculated. The face also has to hold over one atom a nm² of each of its foreign elements, even if only in whole ligands, so a solid may be favoured within a window too. Of several, the one that gains most for each of its atoms is named, though another may be more stable. Where the cycles swing, and no solid passes that test in all of them, one that passes it in over half of them is named. All four functionals put every checked deposition from a halide, a carbonyl or RuO4 too far uphill, by about half of its enthalpy's mean size, so a lack of growth, or etching, may be false even where they agree.", "doubt": "For this halide the functionals may err downhill. rev-vdW-DF2's enthalpy of NiCl2(g) → Ni(s) + Cl2(g) at 25 °C is 0.29 eV, 63% under CCSD(T)'s 0.78 (which uses the metal's measured sublimation), and optB88-vdW's is near it. So their growth, above all by the precursor alone, may be false or begin too cold. AlCl leaves as fast as its vapour pressure in the model allows at 300 to 375 °C in r²SCAN+rVV10. That rate is an upper bound, and the pressure can be several powers of ten off, so any etching, onset or end of growth there is unsure. In rev-vdW-DF2 NiCl2's dose is over 10,000 times its vapour pressure at 50 to 275 °C, so it would probably just condense there. The model doesn't let it, so any growth there may be false. At 225 to 275 °C in rev-vdW-DF2; 250 to 275 °C in r²SCAN+rVV10; 225 to 275 °C in optB88-vdW growth counts as unlimited only because it's over 30 atoms a nm². It may be saturated, since one layer of Al can reduce about 70 of a monohalide. At 100 °C in rev-vdW-DF2; 300 to 325 °C in r²SCAN+rVV10 the cycles don't settle, but swing, and their mean is given. Such swings need the model's uniform layer, and may not be real.", "rev-vdW-DF2": {"outcomes": {"50 to 75 °C": "no growth of Ni, with solid C favoured", "100 to 150 °C": "self-limited growth, with solid C favoured", "175 °C": "self-limited growth", "200 °C": "self-limited growth, with solid C favoured", "225 to 275 °C": "unlimited growth, with solid C favoured", "300 °C": "unlimited growth, with solid C favoured; the co-reactant by itself, from the clean face, goes on depositing its own metal", "325 to 650 °C": "unlimited growth, off the film's composition, with solid C favoured; the co-reactant by itself, from the clean face, goes on depositing its own metal"}, "°C": [100, 150, 200, 250, 300, 350, 400], "Ni in a cycle": [0.55, 12, 24, 34, 41, 40, 41], "Al in a cycle": [0, 0, 0, 0, 1.6, 68, 190], "Ni from the precursor alone": [0.02, 0, 0, 0, 0.053, 0.41, 2.3], "atoms from Al(CH3)3 alone, in one dose after a long exposure of the clean face": [0, 0, 0.16, 2.0, 16, 83, 200], "earlier_cycles_that_did_grow_where_the_last_doesn't,_if_ten_or_more": {"75 °C": 27}, "where_the_layer_swings_from_cycle_to_cycle_so_that_the_last_ones'_mean_is_given": "100 °C", "at_75_°C_where_the_cycles_give_no_growth": {"left_on_each_nm2": {"AlCl*": 8.0, "CH3C*": 8.0, "Al(CH3)*": 1.3, "C2H2*": 0.32}, "most_limiting_step": "C2H2* → C2H2(g), in the dose and purge of NiCl2. Its barrier on the bare face is 2.83 eV. Made ten times faster both ways, it raises the growth a few cycles later from 0.052 to 0.47, the most of 4 tried that pile up no residue. Over the last 20 of 200 more cycles the mean growth is 0.88 with that haste, and 0.056 without."}}, "r²SCAN+rVV10": {"outcomes": {"50 to 150 °C": "self-limited growth, with solid C favoured", "175 °C": "self-limited growth", "200 to 225 °C": "self-limited growth, with solid C favoured", "250 to 275 °C": "unlimited growth, with solid C favoured", "300 °C": "growth, with solid C favoured; the co-reactant by itself, from the clean face, goes on depositing its own metal", "325 °C": "growth, off the film's composition, with solid C favoured; the co-reactant by itself, from the clean face, goes on depositing its own metal", "350 °C": "growth, with solid C favoured; the co-reactant by itself, from the clean face, goes on depositing its own metal", "375 °C": "growth, off the film's composition, with solid C favoured; the co-reactant by itself, from the clean face, goes on depositing its own metal", "400 to 650 °C": "unlimited growth, off the film's composition, with solid C favoured; the co-reactant by itself, from the clean face, goes on depositing its own metal"}, "°C": [100, 150, 200, 250, 300, 350, 400], "Ni in a cycle": [2.8, 9.6, 14, 35, 2.9, 2.8, 46], "Al in a cycle": [0, 0, 0, 0, 0, 0.0095, 200], "Ni from the precursor alone": [0.013, 0, 0, 0, 0, 0, 0], "atoms from Al(CH3)3 alone, in one dose after a long exposure of the clean face": [0, 0, 0.11, 1.3, 11, 60, 220], "still_changing_in_the_last_cycle": "75 °C", "where_the_layer_swings_from_cycle_to_cycle_so_that_the_last_ones'_mean_is_given": "300 to 325 °C"}, "optB88-vdW": {"outcomes": {"50 to 200 °C": "self-limited growth, with solid C favoured", "225 to 275 °C": "unlimited growth, with solid C favoured", "300 °C": "unlimited growth, with solid C favoured; the co-reactant by itself, from the clean face, goes on depositing its own metal", "325 to 650 °C": "unlimited growth, off the film's composition, with solid C favoured; the co-reactant by itself, from the clean face, goes on depositing its own metal"}, "°C": [100, 150, 200, 250, 300, 350, 400], "Ni in a cycle": [9.0, 12, 19, 31, 36, 38, 38], "Al in a cycle": [0, 0, 0, 0, 0, 43, 130], "Ni from the precursor alone": [0.017, 0, 0, 0, 0.028, 0.22, 1.1], "atoms from Al(CH3)3 alone, in one dose after a long exposure of the clean face": [0, 0, 0.11, 12, 58, 140], "still_changing_in_the_last_cycle": "50 to 75 °C"}, "RPBE": {"outcomes": {"50 to 300 °C": "self-limited growth, with solid C favoured", "325 °C": "growth, with solid C favoured; the co-reactant by itself, from the clean face, goes on depositing its own metal", "350 °C": "unlimited growth, with solid C favoured; the co-reactant by itself, from the clean face, goes on depositing its own metal", "375 to 650 °C": "unlimited growth, off the film's composition, with solid C favoured; the co-reactant by itself, from the clean face, goes on depositing its own metal"}, "°C": [100, 150, 200, 250, 300, 350, 400], "Ni in a cycle": [5.6, 8.1, 8.9, 10, 16, 40, 39], "Al in a cycle": [0, 0, 0, 0, 0, 0.5, 55], "Ni from the precursor alone": [0, 0, 0, 0, 0, 0, 0], "atoms from Al(CH3)3 alone, in one dose after a long exposure of the clean face": [0, 0, 0, 0.18, 2.6, 20, 82], "still_changing_in_the_last_cycle": "50 °C", "where_the_layer_swings_from_cycle_to_cycle_so_that_the_last_ones'_mean_is_given": "325 °C"}, "rev-vdW-DF2, if every adsorbate crowds every other": {"50 to 75 °C": "no growth of Ni", "100 °C": "no growth of Ni, with solid C favoured", "125 to 175 °C": "self-limited growth, with solid C favoured", "200 °C": "self-limited growth", "225 °C": "no growth of Ni, with solid NiCl2 favoured", "250 °C": "no growth of Ni", "275 °C": "self-limited growth", "300 to 325 °C": "self-limited growth, with solid C favoured", "350 to 425 °C": "self-limited growth", "450 to 650 °C": "unlimited growth"}, "rev-vdW-DF2, if a metal atom can join or leave the film with one halogen, as at a kink": {"50 to 75 °C": "no growth of Ni, with solid C favoured", "100 to 150 °C": "self-limited growth, with solid C favoured", "175 °C": "self-limited growth", "200 °C": "self-limited growth, with solid C favoured", "225 to 275 °C": "unlimited growth, with solid C favoured", "300 °C": "unlimited growth, with solid C favoured; the co-reactant by itself, from the clean face, goes on depositing its own metal", "325 to 650 °C": "unlimited growth, off the film's composition, with solid C favoured; the co-reactant by itself, from the clean face, goes on depositing its own metal"}}, "one_simulated_cycle": {"about": "Cycle 3 of rev-vdW-DF2's simulation at 175 °C, on each nm². Only the largest amounts are given.", "doses": [{"dose": "NiCl2", "gases_given_off_less_taken_up": {"[NiCl2]2(g)": -6.8, "C2H2(g)": 5.4, "Al(CH3)Cl2(g)": 4.3, "Al(CH3)2Cl(g)": 1.5, "NiCl2(g)": -1.2, "AlCl3(g)": 1.1, "H2(g)": 0.015}, "left_after_its_purge": {"Cl*": 7.9, "AlCl3*": 2.8, "C2*": 0.099, "CHC*": 0.094}}, {"dose": "Al(CH3)3", "gases_given_off_less_taken_up": {"H2(g)": 21, "Al(CH3)3(g)": -18, "C2H2(g)": 6.4, "CH4(g)": 6.1, "Al(CH3)2Cl(g)": 6.0, "Al(CH3)Cl2(g)": 4.0, "AlCl3(g)": 0.73}, "left_after_its_purge": {"Al(CH3)*": 7.7, "CHC*": 2.3, "Al*": 2.0, "C2H2*": 1.8, "CH3C*": 1.2}}]}, "simulated_window_up_to_400_°C": {"rev-vdW-DF2": "175 °C", "r²SCAN+rVV10": "175 °C", "optB88-vdW": "none", "RPBE": "none", "agreement": "The functionals disagree on whether there is one.", "rev-vdW-DF2, if every adsorbate crowds every other": "200, 275 and 350 to 400 °C", "rev-vdW-DF2, if the steps whose tops weren't found have no barrier": "175 °C", "rev-vdW-DF2, if a metal atom can join or leave the film with one halogen, as at a kink": "175 °C", "caveat": "Within rev-vdW-DF2's window, a long dose of the precursor by itself favours solid NiCl2. So it would condense at this pressure.", "solids_within_a_cycle": "At 175 °C rev-vdW-DF2 favours solid C after Al(CH3)3, by 1.19 eV an atom. The model keeps such atoms on top, for another dose to remove, so a real film may be less pure, or that solid.", "self-limited growth, without the window's other conditions": {"rev-vdW-DF2": "100 to 200 °C", "r²SCAN+rVV10": "50 to 225 °C", "optB88-vdW": "50 to 200 °C", "RPBE": "50 to 300 °C"}}}